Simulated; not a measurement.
{"material": "amorphous SiO₂/largely crystalline HfO₂ with an oxide layer of 75% Li and 25% Sc", "family": "dipole layers between amorphous silica and largely crystalline hafnia", "design": {"dopant": "Li", "codopant": "Sc", "share": 25}, "added_cations_1e14_per_cm2": {"Li": 5.44, "Sc": 1.81}, "method": "Learned potentials made this structure. NEP89 quenched the two films, and PET-MAD relaxed them, and then, with every mass set to 25 u, melted the middle of the stack at 5000 K, held it at 3200 K for 4.5 ps, cooled it to 1400 K in 9 ps and then to 100 K, and relaxed it. r²SCAN at 500 eV (PAW, Γ point, dipole correction) then relaxed it for up to 12 steps, towards 0.12 eV/Å. Atoms tagged 0 stayed where the potentials put them, and those tagged 2 moved as one body. The undoped stacks' and crystalline oxides' values were calculated beforehand in the DFT code, with the same PAW files. A threshold shift is the vacuum step of a blank, which is the same stack with a layer of HfO₂, less this stack's.", "check_against_measurements": "This method missed its check: for six elements, differences between mean shifts were 0.32 V off, where 0.25 was allowed and predicting no change gives 0.44. That supports a large change's direction, and not its size. The other quantities are unchecked. No measured shift was compared for Li. Measured with Sc alone, in other stacks: −0.05 V for a whole film of its oxide, with fixed charge taken out (Adachi et al., ECS Transactions 11(4), 157, 2007).", "limits": "There is no silicon channel, gate metal or fixed charge, and the layer was put at the interface by hand. The potentials have no explicit long-range electrostatics. PET-MAD's energies favour large dipoles more than r²SCAN's do, so it probably exaggerates differences between layers. The slab's free faces can set its gap. The melt's height is fixed by an assumed volume for each oxide, which the added thickness mostly repeats.", "note": "This is one small glass. Its step scatters from glass to glass by 0.6 to 1.2 V, depending on the layer, so only the mean of many is a prediction. A state's shares are as the DFT code divides it among the atoms, and another division would give other shares.", "zero_of_the_shifts": "The blank only adds HfO₂ to HfO₂, which should shift nothing, yet its vacuum step lies 0.26 ± 0.05 V from that of the stack with no layer, for an unknown cause. So the zero of these shifts is unsure by about that much, and those from the blank were mostly more negative than the measured ones.", "threshold_shift_of_all_cells_V": {"mean": -0.676, "standard_error": 0.066, "cells": 127, "mean_from_the_stack_with_no_layer": -0.414}, "r2SCAN": {"vacuum_step_hafnia_less_silica_eV": -1.446, "slab_gap_eV": 3.206, "highest_filled_state_shares": {"O": 0.94, "Si": 0.04, "Hf": 0.0, "Li": 0.02, "Sc": 0.0}, "lowest_empty_state_shares": {"O": 0.39, "Si": 0.0, "Hf": 0.61, "Li": 0.0, "Sc": 0.0}, "threshold_shift_V": -0.383, "largest_force_left_eV_per_angstrom": 0.113, "dopants": {"Li": {"effective_coordination_number": 2.66, "oxygen_bond_angstrom": 1.915, "share_of_its_oxygens_on_Si": 0.85, "share_of_its_oxygens_on_Hf": 0.31}, "Sc": {"effective_coordination_number": 4.64, "oxygen_bond_angstrom": 2.056, "share_of_its_oxygens_on_Si": 0.38, "share_of_its_oxygens_on_Hf": 0.62}}, "Si_O_Si_bridges": 43, "oxygens_on_one_Si": 10, "O_O_bonds": 0}, "structure_from_the_learned_potentials": {"cell_angstrom": [10.5, 10.5, 28.0], "elements": "O O Si O O Si O O O O Si Si O Si O O Si Si Si O Si O O O Si Si O O O O Si Si O O O O Si O O O O O Si O Si Si O Si O O O O Si O O O O O O O O Si O Si Si Si O O Si O O O O O Hf O O O O O O Hf Hf Hf Hf O Hf Hf O O O O O O O Hf O Hf O O O O O O Hf O Hf Hf O O Hf O Hf O O O O O Hf Hf Hf O O Hf O O O Hf O O O Hf Hf O O Hf O O O O Hf Hf O O O Li Sc O Sc Li Li O O O O Li Li Li", "tags": "10011100110111100111001010010100011010000001010000110001011001111111010121122121211112211111222221211221122211222122111111112222111221221211222211111111111111", "positions_angstrom": [[0.145, 7.532, 9.948], [4.109, 6.675, 7.531], [1.584, 4.051, 8.054], [9.221, 9.721, 12.166], [6.612, 3.56, 10.892], [1.392, 4.416, 11.241], [2.352, 7.379, 5.778], [8.678, 5.124, 7.671], [4.479, 3.049, 9.493], [8.677, 3.308, 9.684], [1.629, 8.667, 6.498], [6.31, 6.376, 13.898], [8.814, 7.02, 11.784], [0.818, 8.902, 9.464], [7.248, 5.213, 13.4], [1.655, 8.47, 8.125], [7.398, 9.168, 8.587], [1.727, 9.256, 12.134], [9.003, 10.33, 10.719], [3.983, 3.982, 13.663], [3.836, 0.393, 6.356], [2.869, 3.189, 7.586], [0.928, 7.856, 12.41], [0.127, 3.354, 7.89], [3.921, 5.195, 12.604], [7.943, 5.652, 6.307], [7.91, 9.407, 5.487], [10.173, 10.127, 9.581], [6.96, 10.434, 7.667], [1.911, 9.419, 10.532], [5.672, 6.67, 7.951], [6.789, 10.482, 6.046], [5.194, 10.15, 5.806], [4.215, 0.664, 10.736], [5.809, 10.169, 12.613], [5.534, 3.272, 6.712], [10.344, 6.97, 11.456], [0.074, 8.82, 6.01], [6.182, 8.06, 8.647], [6.534, 6.389, 6.62], [7.602, 4.289, 5.435], [2.514, 9.981, 6.104], [3.943, 3.288, 6.357], [7.71, 10.268, 14.476], [9.007, 8.393, 6.213], [6.431, 9.434, 13.943], [3.984, 0.674, 7.962], [2.973, 6.073, 6.525], [8.116, 2.613, 7.338], [3.692, 1.853, 5.602], [1.236, 2.986, 11.825], [1.777, 4.409, 9.634], [9.042, 3.619, 8.186], [3.614, 4.779, 5.703], [7.008, 1.477, 5.402], [4.702, 5.131, 11.194], [8.846, 6.849, 5.66], [2.419, 5.412, 12.115], [6.14, 6.272, 15.494], [8.65, 8.45, 7.811], [5.913, 5.393, 8.919], [4.703, 1.417, 9.349], [8.412, 1.314, 11.047], [7.475, 2.348, 10.242], [4.281, 0.155, 12.309], [5.395, 4.29, 10.051], [6.82, 7.915, 13.487], [6.36, 1.454, 9.45], [7.038, 2.917, 6.172], [7.718, 9.496, 10.113], [1.665, 5.462, 7.276], [3.739, 1.214, 13.408], [0.439, 5.914, 22.592], [1.524, 5.858, 18.727], [2.722, 4.094, 18.304], [8.079, 7.656, 20.583], [5.358, 0.66, 20.778], [9.311, 5.848, 18.929], [8.123, 2.404, 22.537], [4.013, 9.446, 18.884], [0.433, 2.415, 22.597], [5.078, 9.485, 17.03], [2.582, 7.689, 18.414], [0.12, 5.884, 17.298], [5.158, 6.031, 17.168], [0.432, 9.417, 22.598], [6.831, 4.155, 22.164], [7.93, 7.446, 18.475], [9.008, 9.32, 18.839], [3.776, 0.589, 16.719], [5.864, 2.266, 15.051], [6.18, 7.936, 17.818], [8.079, 4.153, 20.579], [8.123, 9.401, 22.543], [5.358, 4.16, 20.775], [1.581, 7.666, 22.169], [0.108, 0.662, 20.781], [2.786, 0.779, 18.454], [2.829, 7.672, 20.582], [1.501, 2.273, 18.009], [9.7, 0.76, 17.129], [8.079, 0.652, 20.585], [5.358, 7.663, 20.777], [9.316, 2.469, 19.051], [3.954, 2.597, 15.007], [0.106, 7.665, 20.782], [4.243, 2.411, 21.064], [6.829, 7.656, 22.168], [6.824, 10.489, 17.228], [1.805, 2.086, 15.151], [1.579, 0.665, 22.172], [8.128, 5.9, 22.538], [9.494, 2.41, 21.066], [7.272, 2.439, 17.575], [5.682, 2.408, 22.592], [2.874, 9.417, 22.542], [3.86, 7.668, 16.846], [4.069, 4.249, 16.756], [8.136, 4.022, 18.381], [10.412, 9.219, 17.048], [0.286, 2.574, 16.31], [1.31, 4.381, 16.656], [9.264, 2.092, 14.867], [8.239, 0.793, 18.48], [2.83, 4.163, 20.579], [2.88, 5.915, 22.533], [2.877, 2.418, 22.54], [9.496, 5.909, 21.066], [0.278, 9.799, 15.238], [9.165, 7.514, 16.905], [3.993, 5.937, 18.901], [9.492, 9.412, 21.069], [6.828, 0.655, 22.169], [6.828, 5.552, 18.237], [5.686, 5.909, 22.588], [4.246, 5.912, 21.06], [3.887, 2.449, 18.982], [0.108, 4.16, 20.78], [1.181, 7.553, 16.876], [1.48, 9.597, 18.309], [1.584, 4.163, 22.167], [4.242, 9.412, 21.067], [5.681, 9.408, 22.595], [2.829, 0.669, 20.585], [4.698, 6.45, 13.355], [7.759, 8.361, 11.85], [9.751, 0.221, 13.828], [3.34, 9.28, 12.604], [7.42, 1.431, 15.703], [3.935, 8.063, 14.07], [8.167, 4.18, 14.629], [1.134, 0.05, 12.905], [9.285, 4.272, 16.714], [5.23, 9.267, 15.014], [0.053, 5.347, 11.43], [8.332, 5.258, 11.872], [1.98, 0.192, 14.708], [1.9, 1.828, 12.887]]}, "structure_after_r2SCAN": {"cell_angstrom": [10.5, 10.5, 28.0], "elements": "O O Si O O Si O O O O Si Si O Si O O Si Si Si O Si O O O Si Si O O O O Si Si O O O O Si O O O O O Si O Si Si O Si O O O O Si O O O O O O O O Si O Si Si Si O O Si O O O O O Hf O O O O O O Hf Hf Hf Hf O Hf Hf O O O O O O O Hf O Hf O O O O O O Hf O Hf Hf O O Hf O Hf O O O O O Hf Hf Hf O O Hf O O O Hf O O O Hf Hf O O Hf O O O O Hf Hf O O O Li Sc O Sc Li Li O O O O Li Li Li", "tags": "10011100110111100111001010010100011010000001010000110001011001111111010121122121211112211111222221211221122211222122111111112222111221221211222211111111111111", "positions_angstrom": [[0.094, 7.556, 9.915], [4.109, 6.675, 7.531], [1.584, 4.051, 8.054], [9.225, 9.681, 12.106], [6.593, 3.553, 10.881], [1.348, 4.392, 11.223], [2.352, 7.379, 5.778], [8.678, 5.124, 7.671], [4.477, 3.029, 9.47], [8.668, 3.323, 9.686], [1.629, 8.667, 6.498], [6.288, 6.28, 13.838], [8.78, 6.995, 11.756], [0.787, 8.915, 9.435], [7.214, 5.122, 13.299], [1.655, 8.47, 8.125], [7.398, 9.168, 8.587], [1.704, 9.224, 12.103], [8.996, 10.342, 10.688], [3.964, 3.918, 13.622], [3.836, 0.393, 6.356], [2.869, 3.189, 7.586], [0.905, 7.823, 12.366], [0.127, 3.354, 7.89], [3.886, 5.134, 12.573], [7.943, 5.652, 6.307], [7.91, 9.407, 5.487], [10.153, 10.155, 9.532], [6.96, 10.434, 7.667], [1.87, 9.429, 10.509], [5.672, 6.67, 7.951], [6.789, 10.482, 6.046], [5.194, 10.15, 5.806], [4.213, 0.63, 10.709], [5.788, 10.08, 12.57], [5.534, 3.272, 6.712], [10.306, 6.961, 11.41], [0.074, 8.82, 6.01], [6.182, 8.06, 8.647], [6.534, 6.389, 6.62], [7.602, 4.289, 5.435], [2.514, 9.981, 6.104], [3.943, 3.288, 6.357], [7.674, 10.14, 14.434], [9.007, 8.393, 6.213], [6.389, 9.321, 13.894], [3.984, 0.674, 7.962], [2.973, 6.073, 6.525], [8.116, 2.613, 7.338], [3.692, 1.853, 5.602], [1.15, 2.969, 11.818], [1.787, 4.391, 9.633], [9.042, 3.619, 8.186], [3.614, 4.779, 5.703], [7.008, 1.477, 5.402], [4.644, 5.091, 11.155], [8.846, 6.849, 5.66], [2.373, 5.361, 12.126], [6.123, 6.125, 15.432], [8.65, 8.45, 7.811], [5.913, 5.393, 8.919], [4.705, 1.402, 9.338], [8.403, 1.319, 11.045], [7.468, 2.351, 10.232], [4.265, 0.093, 12.266], [5.382, 4.277, 10.024], [6.806, 7.814, 13.435], [6.362, 1.452, 9.44], [7.038, 2.917, 6.172], [7.705, 9.51, 10.106], [1.665, 5.462, 7.276], [3.712, 1.15, 13.354], [0.325, 5.74, 22.503], [1.432, 5.7, 18.646], [2.643, 3.932, 18.216], [7.965, 7.481, 20.494], [5.244, 0.486, 20.689], [9.227, 5.682, 18.839], [8.009, 2.229, 22.449], [3.926, 9.279, 18.796], [0.319, 2.24, 22.508], [5.005, 9.337, 16.951], [2.503, 7.529, 18.315], [0.044, 5.733, 17.211], [5.087, 5.885, 17.079], [0.318, 9.242, 22.51], [6.717, 3.98, 22.076], [7.85, 7.278, 18.381], [8.917, 9.156, 18.757], [3.675, 0.421, 16.626], [5.799, 2.142, 14.986], [6.099, 7.776, 17.742], [7.965, 3.978, 20.491], [8.009, 9.226, 22.455], [5.244, 3.985, 20.686], [1.467, 7.491, 22.08], [-0.006, 0.488, 20.692], [2.694, 0.61, 18.36], [2.715, 7.497, 20.494], [1.412, 2.096, 17.917], [9.591, 0.601, 17.032], [7.965, 0.477, 20.496], [5.244, 7.488, 20.688], [9.22, 2.305, 18.96], [3.903, 2.517, 14.955], [-0.008, 7.49, 20.694], [4.129, 2.236, 20.975], [6.715, 7.481, 22.079], [6.726, 10.349, 17.152], [1.759, 1.986, 15.082], [1.465, 0.49, 22.084], [8.014, 5.725, 22.449], [9.38, 2.235, 20.978], [7.192, 2.287, 17.489], [5.568, 2.234, 22.503], [2.76, 9.242, 22.454], [3.784, 7.504, 16.746], [3.991, 4.09, 16.663], [8.052, 3.863, 18.288], [10.336, 9.063, 16.972], [0.218, 2.438, 16.226], [1.243, 4.224, 16.592], [9.202, 1.968, 14.782], [8.154, 0.627, 18.396], [2.716, 3.988, 20.49], [2.765, 5.74, 22.444], [2.763, 2.243, 22.452], [9.382, 5.734, 20.977], [0.27, 9.684, 15.195], [9.083, 7.366, 16.82], [3.903, 5.76, 18.8], [9.378, 9.237, 20.981], [6.714, 0.48, 22.081], [6.744, 5.391, 18.151], [5.572, 5.734, 22.5], [4.132, 5.737, 20.972], [3.792, 2.282, 18.891], [-0.006, 3.985, 20.692], [1.105, 7.399, 16.801], [1.386, 9.432, 18.242], [1.47, 3.988, 22.078], [4.128, 9.238, 20.979], [5.567, 9.233, 22.507], [2.715, 0.494, 20.497], [4.672, 6.38, 13.321], [7.724, 8.342, 11.789], [9.724, 0.118, 13.797], [3.317, 9.219, 12.554], [7.36, 1.308, 15.634], [3.871, 7.972, 14.015], [8.156, 4.034, 14.492], [1.117, 0.006, 12.89], [9.212, 4.116, 16.629], [5.175, 9.136, 14.945], [0.026, 5.345, 11.36], [8.312, 5.231, 11.774], [1.965, 0.1, 14.681], [1.852, 1.786, 12.853]]}, "run_times": ["melt and quench of 2 cells with the learned potential PET-MAD, 64 runs (158 atoms): 2,094 to 6,253 s each on 4 vCPUs (AMD EPYC, Intel Xeon).", "r²SCAN relaxation, 127 runs (158 atoms): 86 to 1,004 s each on 16 vCPUs (AMD EPYC, Intel Xeon).", "HSE06 single point, 4 runs (158 atoms): 359 to 595 s each on 16 vCPUs (AMD EPYC, Intel Xeon)."]}